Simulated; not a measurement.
{"formula": "ZrNi2B2", "space_group": "I4/mmm", "property": "plasma frequency and Fermi velocity", "method": {"name": "r²SCAN", "program": "The DFT code and BoltzTraP2 26.3.1", "known_error": "In our tests on 28 metals, its plasma frequencies missed the measured ones by 13% in the median and were mostly too high, most of all in the magnets Fe and FeSn, at 1.7 and 2.6 times the measured."}, "notes": ["BoltzTraP2 interpolated the bands from 338 irreducible k-points. The sums over the Fermi surface are at 300 K, without spin–orbit coupling. The plasma frequency is Drude's, unscreened. All electrons are taken to have one mean free path λ, which isn't calculated. Correlations that make electrons heavier are left out."], "values": {"plasma_frequency_eV": 4.81, "rms_fermi_velocity_1e5_m_per_s": 4.05, "resistivity_times_mean_free_path_1e-16_ohm_m2": 9.96, "lowest_plasma_frequency_eV": 3.83, "highest_plasma_frequency_eV": 6.33, "resistivity_times_mean_free_path_along_best_axis_1e-16_ohm_m2": 6.54, "resistivity_times_mean_free_path_along_worst_axis_1e-16_ohm_m2": 13.5}, "structure": {"cell": {"a": 3.433, "c": 8.732}, "sites": [["Zr", "2a", 0, 0, 0], ["Ni", "4d", 0, 0.5, 0.25], ["B", "4e", 0, 0, 0.3976]], "relaxed_in": "r²SCAN", "starting_structure": "a calculated one from the Alexandria database"}, "ground_state": {"method": "r²SCAN", "program": "dft", "energy_above_hull_meV_per_atom": 29, "magnetic_order": "none"}, "notes_on_the_results": {"notes": ["The plasma frequency is 3.83 eV in the ab plane and 6.33 along c, with a root mean square of 4.81. On their own k-mesh, these sums have 0.56 states per eV and atom at the Fermi level.", "The resistivity times λ is 13.5 × 10⁻¹⁶ Ω m² in the ab plane and 6.54 along c, with a harmonic mean of 9.96."]}, "run_times": {"this_property": ["r²SCAN single point with band energies, 3 runs (5 atoms, 864 k-points): from 8 s (bands at 153 k-points) to 12 s (bands at 320 k-points) on 4 vCPUs (AMD EPYC), summing to 32 s.", "BoltzTraP2, band interpolation and Boltzmann transport, 2 runs (5 atoms, 5 bands): 9 s (153 irreducible k-points) and 11 s (338 irreducible k-points) on 4 vCPUs (AMD EPYC).", "Together these used 3.5 vCPU-minutes."]}}